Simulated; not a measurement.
{"formula": "FeS2", "space_group": "Pnnm", "property": "point defect", "of": {"defect": "Se on S's site"}, "method": {"name": "r²SCAN supercell at one k-point, searched from several starting structures in PBEsol, corrected for its size, and set against HSE06's band edges", "program": "VASP 6.6.1, with our DFT code for the band edges and the permittivity, and pydefect 0.10.1 for the correction"}, "notes": ["Charges from +2 to −2 were calculated, in a supercell of 60 atoms whose images lie 9.7 Å apart. There, at one mean-value k-point, away from Γ, VASP relaxed 15 defect structures with PBEsol, and then, with r²SCAN, the best at each charge that the defect held. A relaxation stops, often at its first step in the second functional, once it is predicted to gain under 4 meV more in the first or 8 meV in the second, and that gain is counted. One that runs out of steps may have up to 50 meV left. The size correction (after Kumagai and Oba) uses a static permittivity of 16 to 20 by axis.", "An electron that might trap itself beside it wasn't sought. Only the nearest neighbours are listed, so longer bonds may be left out. HSE06 may make the gap of a non-magnetic compound of Fe far too wide, as it does pyrite's by over 1 eV, so levels may lie nearer one edge or both than is given. The edges' error also passes into the formation energies of charged states, and of those with a shallow or localised carrier.", "The remaining notes are on the crystal's structure and ground state.", "The gap in r²SCAN is typically 20 to 30% too narrow, by our tests."], "structure": {"cell": {"a": 4.431, "b": 5.401, "c": 3.379}, "sites": [["Fe", "2a", 0, 0, 0], ["S", "4g", 0.201, 0.3778, 0]], "relaxed_in": "r²SCAN", "starting_structure": "a measured one from the Crystallography Open Database"}, "values": {"host_band_gap_eV": 2.24, "stable_charges": [0], "transition_levels": [], "formation_energy_with_fermi_level_at_valence_band_top_eV": {"0": 0.25}, "formation_energy_with_fermi_level_in_mid_gap_eV": 0.25, "growth_for_these_energies": {"favours_the_defect": "most", "chemical_potentials_from_elements_at_0_K_eV": {"Se": 0.0, "S": -0.29}, "in_equilibrium_with": ["elemental Se", "solid Fe₄Se₅ from our own calculations"]}}, "ground_state": {"method": "r²SCAN", "program": "our DFT code", "energy_above_hull_meV_per_atom": 0, "magnetic_order": "none"}, "notes_on_the_results": {"notes": ["Aligned by the mean electrostatic potential, HSE06's valence-band top lies 0.66 eV below r²SCAN's, and its conduction-band bottom 0.28 eV above r²SCAN's, whose gap is 1.30 eV with the supercell's settings. Unless it is said below, a deep level stays put while those edges move, so its depth changes by that edge's shift.", "The defect is neutral at every Fermi level, with no level in the gap.", "At a charge of 0, it has 1 S at 2.27 Å and 3 Fe at 2.29 to 2.32 Å, where S had 1 S at 2.22 Å and 3 Fe at 2.24 Å."], "on_the_method": {"known_error": "This sort of defect wasn't checked systematically, but donors' levels deeper than 0.1 eV were 0.4 eV from measured ones on average, and anion vacancies' 0.6 eV; formation energies were 0.5 eV off for Schottky and Frenkel pairs, nearly all in halides, and a like calculation of neutral oxygen vacancies was 0.8 eV off."}}, "run_times": {"this_property": ["Our DFT code, r²SCAN single point (6 atoms, 120 k-points): 3 s on 4 vCPUs (Intel Xeon 6975P-C).", "Our DFT code, HSE06 single point with band energies (6 atoms, 250 k-points, bands at 10 k-points): 1.9 min on 16 vCPUs (Intel Xeon).", "Our DFT code, r²SCAN single point with band energies (6 atoms, 324 k-points, bands at 4 k-points): 12 s on 4 vCPUs (AMD EPYC 7R43).", "Our DFT code, r²SCAN DFPT Γ-point phonons, permittivity and Born charges with their ground state (6 atoms, 200 k-points, further k-points of its own for the field's response): 47 s on 4 vCPUs (Intel Xeon Platinum 8275CL).", "pydefect, finite-size charge corrections, 12 runs: 2 to 4 s each on 4 vCPUs, summing to 31 s.", "Its runs, timed or not, include those on the perfect crystal, and any on an element, but not those behind its hull of competing phases."]}}